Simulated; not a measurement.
{"step": "Mo((CH3)3CN)2(N(CH3)2)2* + O* → Mo((CH3)3CN)2(CH3NCH2)(N(CH3)2)* + OH*", "covered_by": "O*, 13 in the cell, or 7.8 a nm²", "face": "Mo(321)", "about": "Part of a network of reactions for the thermal atomic layer deposition of Mo on itself. The slab was cut from the crystal at rev-vdW-DF2's lattice (a = 3.149 Å), and is 8.2 Å thick, with its lowest 45% of atoms held. It has narrow (110) terraces, between close-packed steps. In rev-vdW-DF2's tests of this slab with Cl, CO and an adatom, a finer k-mesh than the energies' moved an energy of adsorption by up to 0.02 eV (0.9%), a wider cell (where the site was the same) by 0.010 eV (0.5%), and more held layers by 0.007 eV (0.4%), where the percentages are of those energies' mean size.", "method": "Plane-wave PAW DFT in our DFT code. rev-vdW-DF2 made the structures and vibrations, from starts that learned potentials proposed, and r²SCAN+rVV10, optB88-vdW and RPBE are single points on those structures. optB88-vdW is close kin to rev-vdW-DF2, so their agreement shows little. RPBE has no dispersion, so it binds large fragments too weakly, to the slab and to each other. A star marks what is adsorbed. Energies are electronic, with no zero-point energy unless they say so. PET-MAD ran with D3 dispersion. The slab is Mo99, with its lowest 45 atoms held, in a cell of 1.67 nm² by 30 Å, with a dipole correction. Its k-mesh is 2×2 shifted for structures and 2×2 shifted for energies, which are extrapolated from a Gaussian smearing of 0.2 eV. Each energy had a search for lower electronic states. rev-vdW-DF2's also tested for a magnet, and the other methods have spin only where it found one. In a bond or a structure the slab's atoms are marked (s) and the layer's (l), and z is from the slab's highest atom under the layer alone. Atoms count as bonded within 1.22 times the sum of their covalent radii plus 0.1 Å, and hollows of different stacking aren't told apart. Wavenumbers are with the slab held still, so by the reduced mass the stretch of a bond to one of its atoms is too low, by up to about half where that atom is much the lighter. The layer is held still too, so the stretch of a heavy atom's bond to one of its light atoms can be several times too low. The layer's copies are spectators, and whatever the equation names is added to them. Every structure has that same count, which stay whole on the slab but are arranged anew, and its energy is taken against the layer alone, as its own search arranged it, which needn't be the lowest way. What is added can squeeze the spectators into the rest of a small cell, which can cost more than on a wide face at this coverage. Only a metal atom that is added, bare or in a complex, may bond to spectators, and not if one of its ligands is their like. Any other bond to one counts as another species, and so as another step. Whether such a layer would form, or last at a process's temperature, isn't tested here. Each reactant and product is at its lowest found, in a cell of its own with the whole layer. But Mo((CH3)3CN)2(N(CH3)2)2* was sought by landing the free molecule, so a lower form may lie behind a barrier. A path may pass through such a form, and the values still count from the given one.", "the_layer_alone_in_rev-vdW-DF2": {"copies_by_their_bonds": {"O to 3 Mo": 13}}, "search": "The learned potential PET-MAD began 18 scans and 40 guesses with the bonds half made, tried tops in 64 further arrangements of the spectators, and refined the lowest. Another search began from a low pose of Mo((CH3)3CN)2(N(CH3)2)2* that DFT had relaxed. DFT tried only the lowest few paths, and a lower one may exist. Moves between sites, of the spectators too, are taken to be faster than the step.", "known_errors": ["Against 15 barriers of small molecules on Ru, Rh, Ir and NiAl, derived from measurements (three are those of functionals that match molecular beams, one of them RPBE), the mean absolute error was 0.41 eV (46% of the mean size) in rev-vdW-DF2, 0.50 (55%) in r²SCAN+rVV10, 0.35 (39%) in optB88-vdW and 0.16 (18%) in RPBE. On average rev-vdW-DF2 put the 7 from the gas 0.56 eV (77%) too low, the 5 splittings on the surface 0.29 eV (31%) too low and the 3 recombinations 0.28 eV (22%) too high. In rev-vdW-DF2, 29 differences between them of over 0.2 eV (0.87 on average) were 58% off, and 86% had the right sign. So rev-vdW-DF2 missed our pass mark (0.2 eV and 25%, with differences under 50% off and 85% right in sign). RPBE met it. Trends between faces are barely tested. No measured case had a halogen, a precursor or a large ligand, or was on Mo or a silicide.", "In all 26 whole reactions that were checked against tabulated enthalpies (of metal halides, carbonyls and RuO₄), all four methods put the way from the gaseous precursor to the film too far uphill, by a mean 1.6 to 1.9 eV a molecule (47% to 57% of the mean size). Their spread doesn't show this error, and how it's shared among the steps is unknown.", "That check is of clean faces. Among spectators only two values were checked, water's binding among O on Ru and CO's barrier to burning among O on Rh (with 0.44 of a layer, against the measured 0.5), and the mean absolute error was 0.18 eV (20% of the mean size) in rev-vdW-DF2, 0.33 (37%) in r²SCAN+rVV10, 0.18 (21%) in optB88-vdW and 0.27 (30%) in RPBE. These are too few for a pass.", "A lower arrangement may exist. A fragment that is no step's reactant has seldom had such a start.", "Of 161 random states and tops on covered faces, a search twice as long from another seed found one lower by over 0.1 eV for 29 (18%), by 1.12 eV at most, and only a higher one for 25. It found one for 1 of the 2 that had none.", "In 14 random cases with no spin in the narrower cells, VASP's r²SCAN+rVV10 gave the saddles' heights over their two ends within 0.008 eV of this program's on average (1.0% of their mean size), and 0.04 eV at worst."], "outcome": "The top is a saddle that was converged on DFT's forces, with a negative curvature along its mode. DFT relaxations from its two sides gave the structures before and after it. Those could stop at 0.05 eV/Å, so either may be a shelf and no true minimum.", "top_above_the_reactants_eV": {"covered": {"rev-vdW-DF2": 1.9, "r²SCAN+rVV10": 2.01, "optB88-vdW": 1.99, "RPBE": 1.92, "range": "0.11 eV, 6% of their mean size (0.11 eV without RPBE)"}}, "rates": {"about": "By transition-state theory, at kT/h over the highest in free energy of the top and the two sides, with no tunnelling, diffusion or count of equivalent paths. Where two fragments meet, a constant is per site, and is to be multiplied by both coverages. The adsorbate's atoms vibrate harmonically on a rigid slab, with imaginary modes and those under 50 cm⁻¹ raised to that, which understates the entropy of what is loosely bound. They leave out the layer's own vibrations and the entropy of its arrangements. The products apart have no energy here, so no rise to them is counted.", "°C": [200, 300, 400], "forward": {"rev-vdW-DF2_zero_point_change_to_the_top_eV": -0.16, "rev-vdW-DF2_prefactor_over_the_top_at_300_°C_per_s": "7.6e+12", "log10_rate_constant_per_s": {"rev-vdW-DF2": [-5.7, -2.4, -0.1], "r²SCAN+rVV10": [-6.9, -3.4, -0.9], "optB88-vdW": [-6.6, -3.2, -0.7], "RPBE": [-5.9, -2.5, -0.2], "range": [1.2, 1.0, 0.8], "range_without_RPBE": [1.2, 1.0, 0.8]}}}, "in_rev-vdW-DF2": {"apart": {"Mo((CH3)3CN)2(N(CH3)2)2*": "Mo to 4 Mo; N to 2 Mo (×2); N to 1 Mo", "O*": "O to 3 Mo"}, "along_the_path": {"before": {"eV_against_the_top_on_the_structures_mesh": -1.44, "parting_C30–H33_Å": 1.1, "forming_H33–O48_Å": 3.13, "bonded": "Mo to 5 Mo; N to 2 Mo (×2); N to 1 Mo; O to 2 Mo"}, "top": {"eV_against_the_top_on_the_structures_mesh": 0.0, "parting_C30–H33_Å": 1.43, "forming_H33–O48_Å": 1.23, "bonded": "Mo to 4 Mo; N to 2 Mo (×2); C to 1 Mo; H to 1 Mo; N to 1 Mo; O to 2 Mo"}, "after": {"eV_against_the_top_on_the_structures_mesh": -1.02, "parting_C30–H33_Å": 2.53, "forming_H33–O48_Å": 0.97, "bonded": "Mo to 4 Mo; N to 2 Mo (×2); C to 1 Mo; N to 1 Mo; O to 2 Mo"}}, "at_the_top": {"bonds_to_the_slab_Å": {"Mo1–Mo(s)": [2.5, 2.74, 3.03, 3.36], "N15–Mo(s)": [2.02, 2.24], "N29–Mo(s)": [2.01, 2.17], "C30–Mo(s)": [2.48], "H31–Mo(s)": [2.15], "N34–Mo(s)": [2.31], "O48–Mo(s)": [1.95, 2.12]}, "own_bonds_Å": {"C2–C6": 1.53, "C6–C7": 1.54, "C6–C11": 1.54, "Mo1–N15": 2.14, "C6–N15": 1.52, "C16–C20": 1.53, "C20–C21": 1.54, "C20–C25": 1.54, "Mo1–N29": 2.16, "C20–N29": 1.51, "Mo1–N34": 2.17, "C30–N34": 1.4, "N34–C35": 1.47, "Mo1–N43": 1.97, "C39–N43": 1.45, "N43–C44": 1.46, "H33–O48": 1.23}, "bader_charge_e": -1.89, "bader_charges_e": {"Mo1": 1.27, "C2": 0.02, "C6": 0.31, "C7": 0.01, "C11": 0.0, "N15": -1.17, "C16": 0.02, "C20": 0.32, "C21": -0.04, "C25": 0.02, "N29": -1.18, "C30": 0.1, "N34": -1.15, "C35": 0.32, "C39": 0.32, "N43": -1.04, "C44": 0.32, "O48": -1.02}, "work_function_eV": {"the_layer_alone": 4.84, "with_it": 4.1}, "wavenumbers_cm-1": "1528i 64 67 77 79 89 97 118 130 137 137 149 171 175 184 190 194 198 209 217 228 232 239 240 245 260 264 272 277 279 292 301 309 312 331 336 373 379 389 400 408 416 433 480 483 506 512 516 545 575 576 610 642 751 760 843 871 884 884 890 901 907 916 925 932 946 985 992 1000 1001 1014 1046 1056 1086 1097 1126 1132 1138 1155 1186 1189 1191 1197 1215 1218 1291 1326 1327 1329 1341 1344 1366 1372 1375 1375 1396 1398 1399 1408 1411 1412 1414 1417 1422 1427 1428 1430 1436 1438 1443 1444 1452 1457 1459 1469 2701 2814 2862 2871 2874 2886 2900 2905 2926 2931 2946 2948 2952 2957 2969 2974 2979 2985 2993 3000 3007 3011 3026 3035 3044 3059 3070 3083 3092", "to_the_nearest_spectators_Å": ["H31–O(l) 1.94", "H41–O(l) 2.14", "H17–O(l) 2.47"]}}, "notes": ["Some of the clean face's values are from a cell of another width."], "doubts": ["Some of these results are doubtful; see the notes after them."], "notes_on_the_results": {"doubts": ["On PET-MAD 8 of 56 starts of Mo((CH3)3CN)2(N(CH3)2)2* broke up, so it may split where it reaches the slab, as most of those starts put it in a ready hole in the layer. Its state is only the lowest that stayed whole.", "In rev-vdW-DF2 3 of 7 starts of Mo((CH3)3CN)2(N(CH3)2)2* on the clean face didn't stay as they were. The lowest of those became Mo((CH3)3CN)2(N(CH3)2)* + N(CH3)2*, 1.67 eV below the given state, which may be short-lived."]}, "run_times": ["a search for a fragment's layers with the learned potential PET-MAD (139 atoms): 3,742 s on 16 vCPUs (AMD EPYC).", "anneals by molecular dynamics, and relaxations with a learned potential, and not DFT (112 atoms): 107 s on one shared H100.", "relaxations with a learned potential, and not DFT (112 atoms): 1 s on one shared H100.", "rev-vdW-DF2 relaxation of a slab in our DFT code, 5 runs (112 atoms): 113 to 196 s each on 16 vCPUs (AMD EPYC).", "rev-vdW-DF2 single point on a slab in our DFT code, with a search for lower electronic states, 4 runs (112 to 160 atoms): 91 to 1,350 s each on 16 vCPUs (AMD EPYC, Intel Xeon).", "a search for a fragment's poses with the learned potential PET-MAD (146 atoms): 4,624 s on 16 vCPUs (Intel Xeon).", "a search for a step's saddles with the learned potential PET-MAD, 3 runs (147 to 160 atoms): 2,697 to 4,604 s each on 16 vCPUs (AMD EPYC, Intel Xeon).", "a search for a fragment's poses among spectators with the learned potential PET-MAD (159 atoms): 2,274 s on 16 vCPUs (AMD EPYC).", "rev-vdW-DF2 search for a saddle and its ends in our DFT code, with the learned potential PET-MAD choosing the steps, 2 runs (160 atoms): 3,058 to 4,865 s each on 16 vCPUs (AMD EPYC).", "r²SCAN+rVV10 single point on a slab in our DFT code, with a search for lower electronic states, 2 runs (112 to 160 atoms): 380 to 419 s each on 16 vCPUs (AMD EPYC, Intel Xeon).", "optB88-vdW single point on a slab in our DFT code, with a search for lower electronic states, 2 runs (112 to 160 atoms): 77 to 105 s each on 16 vCPUs (AMD EPYC, Intel Xeon).", "RPBE single point on a slab in our DFT code, with a search for lower electronic states, 2 runs (112 to 160 atoms): 65 to 255 s each on 16 vCPUs (AMD EPYC, Intel Xeon).", "rev-vdW-DF2 force constants of an adsorbate by finite differences in our DFT code, 8 runs (160 atoms): 1,659 to 6,224 s each on 16 vCPUs (AMD EPYC, Intel Xeon)."]}